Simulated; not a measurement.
{"formula": "Li2CdGeF8", "space_group": "Cmmm", "property": "effective masses", "method": {"name": "r²SCAN without spin–orbit coupling or phonons, as the bare bands' conductivity masses, averaged over each edge's carriers at 300 K", "program": "The DFT code and BoltzTraP2 26.3.1", "known_error": "In our tests against HSE06 with spin–orbit coupling, r²SCAN's mean masses were 8% off for the electrons of 12 semiconductors and 13% off for the holes of nine, which were mostly too light."}, "notes": ["A carrier's mass is the harmonic mean over directions.", "The distance to the next band is the least at one k-point, among the states within 0.1 eV of the edge.", "Values are capped at 50 mₑ. A heavier mass is only rough, and the interpolation's noise can make it far too light.", "Coordinates of k are in the reciprocal axes of the conventional cell.", "The remaining notes are on the crystal's structure and ground state.", "The gap of a halide in r²SCAN is typically 25 to 35% too narrow, by our tests."], "values": {"electron_mass_mₑ": 0.64, "electron_masses_by_direction_mₑ": {"along b": 0.59, "along c": 0.6, "along a": 0.76}, "electron_density_of_states_mass_mₑ": 0.64, "effective_density_of_conduction_states_at_300_K_per_cm3": 1.3e+19, "conduction_bottom_at": "Γ", "distance_to_the_next_conduction_band_eV": 2.52, "hole_mass_mₑ": 1.9, "hole_masses_by_direction_mₑ": {"along b": 0.79, "along c": 3.5, "along a": "over 50"}, "hole_density_of_states_mass_mₑ": 7.0, "effective_density_of_valence_states_at_300_K_per_cm3": 4.7e+20, "valence_top_at": "zone-boundary point k = (0.5, 0.5, 0.5)", "distance_to_the_next_valence_band_eV": 0.57}, "structure": {"cell": {"a": 6.403, "b": 6.637, "c": 6.54}, "sites": [["Li", "4k", 0, 0, 0.2306], ["Cd", "2b", 0.5, 0, 0], ["Ge", "2c", 0.5, 0, 0.5], ["F", "4i", 0, 0.1853, 0], ["F", "4j", 0, 0.2324, 0.5], ["F", "8o", 0.3029, 0, 0.2989]], "relaxed_in": "r²SCAN", "starting_structure": "a calculated one from the Alexandria database"}, "ground_state": {"method": "r²SCAN", "program": "dft", "energy_above_hull_meV_per_atom": 68, "magnetic_order": "none"}, "notes_on_the_results": {"notes": ["Holes, whose edge lies at the zone-boundary point k = (0.5, 0.5, 0.5): 0.79 mₑ along b, 3.47 along c and 220 along a, with a harmonic mean of 1.92. Their density-of-states mass, with all bands and valleys, is 7.01 mₑ. At the edge's own wavevector, the next band lies 0.96 eV lower. Among the states within 0.1 eV of the edge, that vertical distance falls to about 0.57 eV."]}, "run_times": {"this_property": ["r²SCAN single point with band energies (12 atoms, 72 k-points, bands at 80 k-points): 21 s on 4 vCPUs (Intel Xeon).", "r²SCAN single point with band energies, 4 runs (12 atoms, 72 k-points): from 8 s to 26 s (both of those: bands at 320 k-points) on 16 vCPUs (Intel Xeon), summing to 59 s.", "BoltzTraP2, band interpolation and Boltzmann transport (12 atoms, 2 bands, 587 irreducible k-points): 5 s on 4 vCPUs (AMD EPYC).", "Together these used 17 vCPU-minutes."]}}